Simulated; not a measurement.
{"formula": "Tm2(C2O4)3·6H2O", "space_group": "P-1", "property": "band gap", "method": {"name": "HSE06, without phonons or spin–orbit coupling", "program": "our DFT code"}, "notes": ["HSE06's band edges were sought on its k-mesh, at points where the ground state's bands lie at or near their edges, and where its own levels pointed to a narrower gap. So a place that symmetry doesn't fix is usually taken from those bands, and is only rough.", "Real 4f levels can lie within the gap, and absorb light below it.", "Coordinates of k are in the reciprocal axes of the conventional cell.", "The remaining notes are on the crystal's structure and ground state.", "Tm is calculated as trivalent, with its 4f electrons held in the core, so their moment and levels are left out. Its PAW file is pslibrary's, regenerated with an added f projector that was set by agreement with VASP.", "Tm's empty 4f level may really lie below the conduction band, and narrow the gap."], "values": {"band_gap_eV": 5.22, "gap_type": "indirect", "valence_top_at": "near k = (−0.19, 0.41, 0.54)", "conduction_bottom_at": "zone-boundary point k = (0.5, 0.5, 0)", "least_direct_gap_eV": 5.28, "least_direct_gap_at": "zone-boundary point k = (0.5, 0.5, 0)"}, "structure": {"cell": {"a": 6.208, "b": 6.508, "c": 9.219, "alpha": 76.99, "beta": 81.65, "gamma": 80.36}, "sites": [["Tm", "2i", 0.1961, 0.2051, 0.1967], ["H", "2i", 0.1395, 0.5468, 0.6358], ["H", "2i", 0.1483, 0.4393, 0.806], ["H", "2i", 0.2975, 0.5883, 0.3735], ["H", "2i", 0.422, 0.6952, 0.4616], ["H", "2i", 0.3379, -0.0058, 0.7323], ["H", "2i", 0.4351, 0.1207, 0.8309], ["C", "2i", 0.0842, 0.8991, 0.0193], ["C", "2i", 0.0901, 0.036, 0.5338], ["C", "2i", 0.4785, 0.4656, 0.9293], ["O", "2i", 0.0484, 0.5134, 0.7327], ["O", "2i", 0.0707, 0.744, 0.9631], ["O", "2i", 0.0948, 0.9705, 0.6726], ["O", "2i", 0.2179, 0.1502, 0.4476], ["O", "2i", 0.2216, 0.9082, 0.1031], ["O", "2i", 0.2842, 0.6432, 0.4645], ["O", "2i", 0.3511, 0.3271, 0.95], ["O", "2i", 0.4294, 0.4484, 0.1937], ["O", "2i", 0.4726, 0.0123, 0.7702]], "relaxed_in": "r²SCAN+rVV10", "starting_structure": "a measured one from the Crystallography Open Database"}, "ground_state": {"method": "r²SCAN+rVV10", "program": "our DFT code", "energy_above_hull_meV_per_atom": 21, "band_gap_eV": 3.87, "magnetic_order_without_4f_moments": "none"}, "notes_on_the_results": {"notes": ["The remaining notes are on the crystal's structure and ground state.", "Its volume ends 7% smaller than in the measured structure from which it began. The calculation leaves out thermal and zero-point expansion."], "on_the_method": {"known_error": "In our tests on crystals other than halides to which it gave 4 to 6 eV, HSE06 missed 14 measured band gaps by 0.4 eV on average, nearly always too narrow, and 28 edges of absorption by as much, either way."}}, "run_times": {"this_property": ["Our DFT code, HSE06 single point with band energies (38 atoms, 18 k-points, bands at 7 k-points): 2.9 min on 16 vCPUs (AMD EPYC)."]}}